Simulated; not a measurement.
{"step": "Si3H8* + Cl* → SiH3SiH2SiH2* + HCl*", "face": "HfSi(210)", "about": "Part of a network of reactions for the thermal atomic layer deposition of HfSi on itself. The slab was cut from the crystal at rev-vdW-DF2's lattice (a = 6.878, b = 3.778, c = 5.234 Å), and is 6.0 Å thick, with its lowest 42% of atoms held and Si outermost. In rev-vdW-DF2 it had the lowest surface energy of 39 endings of 9 low-index faces that aren't polar, each in its smallest cell, at chemical potentials midway between those of the film's equilibria with its two neighbouring solids. In rev-vdW-DF2's tests of this slab with Cl, CO and an adatom, a finer k-mesh than the energies' moved an energy of adsorption by up to 0.004 eV (0.2%), a wider cell (where the site was the same) by 0.009 eV (0.5%), and more held layers by 0.07 eV (4.1%), where the percentages are of those energies' mean size.", "method": "Plane-wave PAW DFT in our DFT code. rev-vdW-DF2 made the structures and vibrations, from starts that learned potentials proposed, and r²SCAN+rVV10, optB88-vdW and RPBE are single points on those structures. optB88-vdW is close kin to rev-vdW-DF2, so their agreement shows little, and RPBE has no dispersion, so it binds large fragments too weakly. A star marks what is adsorbed. Each fragment is alone in its cell on a clean face, where a film that grows is crowded and rough. Energies are electronic, with no zero-point energy unless they say so. The slab is Hf24Si24, with its lowest 20 atoms held, in a cell of 1.07 nm² by 22.5 Å, with a dipole correction. Its k-mesh is 2×2 shifted for structures and 3×3 for energies, which are extrapolated from a Gaussian smearing of 0.2 eV. Each energy had a search for lower electronic states. rev-vdW-DF2's also tested for a magnet, and the other methods have spin only where it found one. Wavenumbers are with the slab held still, so by the reduced mass the stretch of a bond to one of its atoms is too low, by up to about half where that atom is much the lighter. Reactants and products are each at their lowest found, and apart, from runs that aren't among those timed here. For a metal complex that any cycle doses, a whole silane, H2, O2, O3 and N2O, that is only among the forms in which it lands from the gas. Atoms count as bonded within 1.22 times the sum of their covalent radii plus 0.1 Å, and hollows of different stacking aren't told apart.", "search": "The learned potential PET-MAD began 18 scans and 40 guesses with the bonds half made, and refined the lowest, which it also tried at 24 other places. Another learned potential climbed from 32 copies of the lowest tops. DFT tried 2 of the lowest paths, and a lower one may exist. Moves between sites and conformers are taken to be faster than the step. One calculator jumped between all these structures, which is the likely cause of any warning on its trajectory's energy.", "known_errors": ["Against 15 barriers of small molecules on Ru, Rh, Ir and NiAl, derived from measurements (three are those of functionals that match molecular beams, one of them RPBE), the mean absolute error was 0.41 eV (46% of the mean size) in rev-vdW-DF2, 0.50 (55%) in r²SCAN+rVV10, 0.35 (39%) in optB88-vdW and 0.16 (18%) in RPBE. On average rev-vdW-DF2 put the 7 from the gas 0.56 eV (77%) too low, the 5 splittings on the surface 0.29 eV (31%) too low and the 3 recombinations 0.28 eV (22%) too high. In rev-vdW-DF2, 29 differences between them of over 0.2 eV (0.87 on average) were 58% off, and 86% had the right sign. So rev-vdW-DF2 missed our pass mark (0.2 eV and 25%, with differences under 50% off and 85% right in sign). RPBE met it. Trends between faces are barely tested. No measured case had a halogen, a precursor or a large ligand, or was on Mo or a silicide.", "A random 162 steps were searched again on PET-MAD alone, about three times as hard and from another seed. In rev-vdW-DF2 its top was over 0.1 eV lower (about 14% of a typical barrier) in 24, and that much higher in 11. Only 10 of the lower ones were converged saddles that lead to the products, and those were at most 0.5 eV lower.", "As a test of the program alone, VASP made r²SCAN+rVV10 single points on the same structures for 1099 steps of smaller fragments without spin. Its barriers differed from our DFT code's by a mean 0.004 eV (0.6% of their mean size), and by at most 0.03."], "outcome": "The top is a saddle that was converged on DFT's forces, with a negative curvature along its mode. DFT relaxations from its two sides gave the structures before and after it. Those could stop at 0.05 eV/Å, so either may be a shelf and no true minimum.", "top_above_the_reactants_eV": {"rev-vdW-DF2": 2.01, "r²SCAN+rVV10": 2.09, "optB88-vdW": 1.96, "RPBE": 1.86, "range": "0.23 eV, 12% of their mean size (0.13 eV without RPBE)"}, "rates": {"about": "By transition-state theory, at kT/h over the highest in free energy of the top and the two sides, with no tunnelling, diffusion or count of equivalent paths. Where two fragments meet, a constant is per site, and is to be multiplied by both coverages. The adsorbate's atoms vibrate harmonically on a rigid slab, with imaginary modes and those under 50 cm⁻¹ raised to that, which understates the entropy of what is loosely bound.", "°C": [200, 300, 400], "forward": {"rev-vdW-DF2_zero_point_change_to_the_top_eV": -0.04, "rev-vdW-DF2_prefactor_over_the_top_at_300_°C_per_s": "4.1e+13", "log10_rate_constant_per_s": {"rev-vdW-DF2": [-7.5, -3.8, -1.1], "r²SCAN+rVV10": [-8.3, -4.4, -1.7], "optB88-vdW": [-7.0, -3.3, -0.7], "RPBE": [-5.9, -2.5, 0.0], "range": [2.4, 1.9, 1.7], "range_without_RPBE": [1.3, 1.1, 1.0]}}}, "in_rev-vdW-DF2": {"apart": {"Si3H8*": "Si to 2 Hf and 1 Si (×2); H to 1 Hf (×4); Si to 2 Hf", "Cl*": "Cl to 1 Hf", "SiH3SiH2SiH2*": "Si to 1 Hf and 1 Si; H to 1 Hf (×3); Si to 2 Hf; Si to 2 Hf and 1 Si"}, "along_the_path": {"before": {"eV_against_the_top_on_the_structures_mesh": -1.26, "parting_Si1–H3_Å": 1.62, "forming_H3–Cl12_Å": 2.77, "bonded": "Si to 2 Hf; H to 1 Hf (×4); Si to 2 Hf and 1 Si; Cl to 2 Hf"}, "top": {"eV_against_the_top_on_the_structures_mesh": 0.0, "parting_Si1–H3_Å": 2.36, "forming_H3–Cl12_Å": 1.34, "bonded": "Si to 2 Hf and 1 Si (×2); H to 1 Hf (×3)"}, "after": {"eV_against_the_top_on_the_structures_mesh": -0.17, "parting_Si1–H3_Å": 2.96, "forming_H3–Cl12_Å": 1.32, "bonded": "Si to 2 Hf and 1 Si (×2); H to 1 Hf (×3); Cl to 1 Hf"}}, "at_the_top": {"bonds_to_the_slab_Å": {"Si1–Hf(s)": [2.79, 2.91], "Si1–Si(s)": [2.89], "H2–Hf(s)": [2.06], "Si8–Hf(s)": [2.79, 2.85], "Si8–Si(s)": [2.86], "H9–Hf(s)": [2.01], "H11–Hf(s)": [1.97]}, "own_bonds_Å": {"Si1–H2": 1.59, "Si1–H4": 1.51, "Si1–Si5": 2.38, "Si5–H6": 1.5, "Si5–H7": 1.5, "Si5–Si8": 2.36, "Si8–H9": 1.64, "Si8–H10": 1.5, "Si8–H11": 1.68, "H3–Cl12": 1.34}, "bader_charge_e": -1.13, "bader_charges_e": {"Si1": 0.88, "Si5": 1.23, "Si8": 1.31, "Cl12": -0.34}, "work_function_eV": {"clean": 4.4, "with_it": 4.81}, "d_band_centre_of_the_bonded_atoms_when_clean_eV": 1.42, "largest_move_of_a_slab_atom_Å": 0.14, "wavenumbers_cm-1": "302i 42 54 75 91 96 151 191 197 217 239 306 368 378 420 426 479 575 592 633 641 678 715 757 885 1145 1178 1238 1345 1449 1631 2056 2082 2094 2107 2254", "structure_Å": "Si1 0.00 0.00 1.71; H2 0.22 1.50 1.25; H3 -0.57 -2.22 2.27; H4 1.09 -0.08 2.75; Si5 -2.01 0.25 2.95; H6 -1.77 1.12 4.15; H7 -2.45 -1.10 3.46; Si8 -3.70 1.33 1.69; H9 -4.72 0.12 1.23; H10 -4.63 1.97 2.67; H11 -2.72 2.69 1.55; Cl12 -0.04 -3.42 2.53; Hf(s) 0.47 1.40 -0.79; Hf(s) -0.13 -1.88 -0.34; Si(s) 2.23 -0.62 -0.02; Hf(s) -4.64 0.26 -0.78; Hf(s) -2.54 2.77 -0.40; Si(s) -5.37 2.81 -0.09"}}, "notes": ["HCl* has no energy, as it relaxed to Cl* + H*."], "run_times": ["a search for a fragment's poses with the learned potential PET-MAD (59 atoms): 627 s on 16 vCPUs (AMD EPYC).", "a search for a step's saddles with the learned potential PET-MAD (60 atoms): 1,226 s on 16 vCPUs (Intel Xeon).", "rev-vdW-DF2 search for a saddle and its ends in our DFT code, with the learned potential PET-MAD choosing the steps (60 atoms): 838 s on 16 vCPUs (AMD EPYC).", "rev-vdW-DF2 relaxation of a slab in our DFT code (48 atoms): 69 s on 16 vCPUs (Intel Xeon).", "rev-vdW-DF2 single point on a slab in our DFT code, with a search for lower electronic states, 3 runs (48 to 60 atoms): 25 to 499 s each on 16 vCPUs (Intel Xeon).", "r²SCAN+rVV10 single point on a slab in our DFT code, with a search for lower electronic states, 2 runs (48 to 60 atoms): 90 to 516 s each on 16 vCPUs (AMD EPYC, Intel Xeon).", "optB88-vdW single point on a slab in our DFT code, with a search for lower electronic states, 2 runs (48 to 60 atoms): 50 to 98 s each on 16 vCPUs (AMD EPYC, Intel Xeon).", "RPBE single point on a slab in our DFT code, with a search for lower electronic states, 2 runs (48 to 60 atoms): 24 to 30 s each on 16 vCPUs (AMD EPYC).", "searches for saddles and their ends with a learned potential, and not DFT (60 atoms): 44 s on one shared H100.", "rev-vdW-DF2 force constants of an adsorbate by finite differences in our DFT code, 2 runs (60 atoms): 582 to 637 s each on 16 vCPUs (Intel Xeon)."]}